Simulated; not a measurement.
{"formula": "Na4Au2BiSb", "space_group": "Amm2", "property": "refractive index and optical absorption", "method": {"name": "r²SCAN with spin–orbit coupling, by independent particles, with the shift that would give HSE06's gap without the coupling, and without excitons, local fields or phonons", "program": "dft", "known_error": "In our tests it missed 15 measured gaps of compounds of Tl, Pb or Bi by 0.4 eV on average, mostly too low, and eight refractive indices were 4% too high."}, "notes": ["Each transition is smeared by 0.1 eV, which limits how well an onset is placed.", "The remaining notes are on the crystal's structure and ground state.", "The ground state's two gaps alone don't show whether spin–orbit coupling has inverted the bands.", "Without spin–orbit coupling, the gap in r²SCAN+rVV10 of a compound of Pb, Bi or Po can be far wider than the real one, as it is in PbTe and Bi₂Te₃.", "With spin–orbit coupling a gap in r²SCAN+rVV10 is usually too narrow, unless the bands are inverted, so it needn't be nearer the real one than the gap without."], "caution": "Some of these results are doubtful; see the notes after them.", "structure": {"cell": {"a": 5.835, "b": 9.261, "c": 7.58}, "sites": [["Na", "4d", 0, 0.1777, 0], ["Na", "4e", 0.5, 0.1807, 0.3353], ["Au", "4c", 0.2495, 0, 0.6772], ["Bi", "2a", 0, 0, 0.3671], ["Sb", "2b", 0.5, 0, 0.9729]], "relaxed_in": "r²SCAN+rVV10", "starting_structure": "a calculated one from the Open Quantum Materials Database"}, "values": {"refractive_index_at_long_wavelengths": 4.22, "electronic_permittivity": 17.8, "refractive_index_at_589_nm": 3.23, "refractive_index_at_589_nm_by_polarisation": {"along a": 2.55, "along b": 3.27, "along c": 4.04}, "birefringence_at_long_wavelengths": 2.247, "birefringence_at_589_nm": 1.497, "abbe_number": null, "onset_of_direct_absorption_at_1_per_μm_eV": 0.56, "onset_above_band_gap_eV": 0.13, "onset_of_direct_absorption_at_10_per_μm_eV": 0.88, "direct_absorption_at_589_nm_per_μm": 45, "efficiency_of_an_ideal_solar_cell_0.5_μm_thick_by_direct_absorption_percent": 11.1}, "ground_state": {"method": "r²SCAN+rVV10", "program": "dft", "energy_above_hull_meV_per_atom": 2, "magnetic_order": "none"}, "notes_on_the_results": {"notes": ["Every transition is moved up by 0.11 eV, which without the coupling would make the least direct gap 0.70 eV, as in HSE06. The coupling narrows r²SCAN's least direct gap by 0.21 eV, to 0.38 eV, which the shift makes 0.49 eV. It narrows r²SCAN's band gap by 0.24 eV, and the same change turns the 0.67 eV in HSE06 into 0.44 eV.", "Some polarisation reaches 1 per μm at 0.49 eV, and at 1.00 eV all of them do, a spread of 0.51 eV. By axis, it is first reached at 0.50 eV along a, 0.49 eV along b and 1.00 eV along c.", "Up to 7 eV, the mean ε₂, smoothed by 0.1 eV, has peaks of 15 at 1.1 eV and 16 at 1.9 eV.", "Light of 589 nm lies above the direct gap, so the index there is the real part of a complex one, which we haven't tested and which can change fast with the wavelength. The mean index doesn't rise from 656 nm to 486, where it is 3.79 and 3.21, so it has no Abbe number.", "Sunlight (AM1.5G) offers 66.8 mA/cm² above the band gap of 0.44 eV, of which a film 500 nm thick on a mirror, with no reflection at its front, absorbs 64.5. With only the radiative loss of a perfect absorber with that gap, a film's efficiency would be 11.1%.", "Without the coupling, by the same functional and shift, absorption would reach 1 per μm at 0.86 eV, which is 0.19 eV above its band gap of 0.67 eV; the spread between polarisations would be 0.55 eV; at 589 nm the absorption would be 51 per μm and the index 3.61; a film's efficiency would be 20.0%.", "The coupling could be strong enough here to have inverted the bands, which this crystal's symmetry wouldn't show. If it has, this isn't an ordinary insulator's spectrum."]}, "run_times": {"this_property": ["r²SCAN single point, 2 runs (8 atoms): 10 s (48 k-points) and 25 s (192 k-points) on 4 vCPUs (Intel Xeon).", "r²SCAN single point with band energies, 2 runs (8 atoms, 120 k-points): 36 s (bands at 62 k-points) and 41 s (bands at 118 k-points) on 4 vCPUs (Intel Xeon).", "HSE06 single point with band energies (8 atoms, 105 k-points, bands at 7 k-points): 25 s on 16 vCPUs (Intel Xeon).", "r²SCAN+SOC single point with band energies (8 atoms, 105 k-points, with a search for the band edges over many further k-points): 19 s on 16 vCPUs (Intel Xeon).", "r²SCAN+SOC ground state and band symmetries (8 atoms, 6×6×6 k-mesh): 87 s on 16 vCPUs (Intel Xeon).", "r²SCAN+SOC single point with independent-particle optics (8 atoms, 216 k-points, 5,832-point k-mesh for the optics, 180 bands): 37 min on 16 vCPUs (Intel Xeon).", "r²SCAN single point with independent-particle optics (8 atoms, 216 k-points, 5,832-point k-mesh for the optics, 90 bands): 87 s on 16 vCPUs (Intel Xeon).", "r²SCAN single point with independent-particle optics (8 atoms, 150 k-points, 75-point k-mesh for the optics, 90 bands, k·p interpolation between the k-points): 84 s on 4 vCPUs (Intel Xeon).", "Together these used 11 vCPU-hours."]}}